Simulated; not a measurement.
{"formula": "Ru6SiP3", "space_group": "P2_1/m", "property": "Bader charges", "method": {"name": "r²SCAN, with Bader's analysis of the density", "program": "our DFT code", "known_error": "In our tests on over 100 crystals, our DFT code's and VASP's mean charges of an element differed by 0.01 e in the median, and by about 0.3 e at most, in perchlorates, where our DFT code's match a calculation with all the electrons."}, "notes": ["Sites are numbered by element in the order of the structure's list, and are given only where an element's atoms differ by 0.05 e or more.", "A Bader charge is not an oxidation state: in a salt it's usually smaller, and in an alloy it also counts how the atoms share the space.", "Our own script averages the atoms' charges, and gives any maximum of the density on a bond between two like atoms of a non-metal or metalloid to those atoms.", "Electrons between the atoms, as in an electride, count as an atom's unless the density has a maximum there."], "values": {"mean_charges_e": {"Ru": -0.04, "Si": 0.59, "P": -0.12}, "charges_of_unlike_sites_e": {"Ru1": -0.14, "Ru2": -0.14, "Ru3": 0.06, "Ru4": 0.06, "Ru5": 0.1, "Ru6": -0.19, "P1": -0.17, "P2": -0.1, "P3": -0.08}, "mean_basin_volumes_Å3": {"Ru": 15.0, "Si": 10.8, "P": 12.2}}, "structure": {"cell": {"a": 8.72, "b": 3.658, "c": 8.946, "beta": 105.36}, "sites": [["Ru", "2e", 0.046, 0.25, 0.3935], ["Ru", "2e", 0.2395, 0.25, 0.1935], ["Ru", "2e", 0.2384, 0.25, 0.7001], ["Ru", "2e", 0.5456, 0.25, 0.3993], ["Ru", "2e", 0.5531, 0.25, 0.9048], ["Ru", "2e", 0.887, 0.25, 0.0678], ["Si", "2e", 0.9504, 0.25, 0.7947], ["P", "2e", 0.3094, 0.25, 0.963], ["P", "2e", 0.6153, 0.25, 0.668], ["P", "2e", 0.8141, 0.25, 0.4625]], "relaxed_in": "r²SCAN", "starting_structure": "a calculated one from the Alexandria database"}, "ground_state": {"method": "r²SCAN", "program": "our DFT code", "energy_above_hull_meV_per_atom": 105, "magnetic_order": "none"}, "run_times": {"this_property": ["Our DFT code, r²SCAN single point with Bader charges (20 atoms, 336 k-points): 28 s on 16 vCPUs (Intel Xeon)."]}}